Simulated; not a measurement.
{"formula": "FrFeF6", "space_group": "R-3m", "property": "band gap", "method": {"name": "HSE06, without phonons or spin–orbit coupling, but for the values that name the coupling", "program": "dft", "known_error": "In our tests on 44 magnetic insulators of 3d metals, HSE06 missed the measured gap, mostly an edge of absorption, by 0.7 eV on average, and was usually too wide."}, "notes": ["Whether the gap is direct is judged in the zone of the magnetic cell, which is twice as large as the crystal's primitive cell and folds its bands.", "Excitations within a partly filled d shell can absorb light far below this gap.", "That is with the moments along c, and is only an estimate, since a magnet's band edges may be other states in the two methods.", "The remaining notes are on the crystal's structure and ground state.", "Nearly all the compounds of Fr from which the hull is built are copies of like elements' compounds, so a missing competing phase is likelier than usual.", "r²SCAN+U can choose the wrong magnetic order, or give one to a crystal that really has none."], "structure": {"cell": {"a": 7.926, "c": 8.006}, "sites": [["Fr", "3a", 0, 0, 0], ["Fe", "3b", 0, 0, 0.5], ["F", "18h", 0.1041, 0.8959, 0.6276]], "relaxed_in": "r²SCAN+U (U = 2.5 eV on Fe)", "starting_structure": "a guess, made by putting other elements into another crystal's structure, with its cell estimated from like compounds, by learned potentials and a fit to DFT's volumes"}, "values": {"band_gap_eV": 4.05, "gap_type": "direct", "least_direct_gap_eV": 4.05, "band_gap_with_spin_orbit_eV": 3.94, "sizes_of_the_largest_moments_within_atomic_spheres_μB": {"Fe": 2.56}}, "ground_state": {"method": "r²SCAN+U", "program": "dft", "energy_above_hull_meV_per_atom": 0, "band_gap_eV": 2.61, "band_gap_with_spin_orbit_eV": 2.49, "magnetic_order": "antiferromagnetic"}, "notes_on_the_results": {"notes": ["The gap with spin–orbit coupling is HSE06's, less the 0.11 eV that the coupling takes from the gap in r²SCAN+U on this structure."]}, "run_times": {"this_property": ["HSE06 single point with band energies (16 atoms, 3×3×3 k-mesh, bands at 4 k-points, spin-polarised): 26 s on 32 vCPUs (Intel Xeon)."]}}